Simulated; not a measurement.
{"formula": "CaIn2O4", "space_group": "Fd-3m", "property": "point defect", "of": {"defect": "Li on Ca's site"}, "method": {"name": "DD-RSH-CAM supercell at one k-point, with the atoms held where r²SCAN left them after a search in PBEsol, and corrected for its size", "program": "VASP 6.6.1, with our DFT code for the band gap and the permittivities, and pydefect 0.10.1 for the correction", "known_error": "Four deep acceptors' levels were 0.4 to 1.2 eV deeper than measured."}, "notes": ["This Li has no valence electron left to give once the defect's charge is −1, so at +1 the further holes are on the host's atoms. Only the nearest neighbours are listed, so longer bonds may be left out.", "The remaining notes are on the crystal's structure and ground state.", "The gap in r²SCAN is typically 20 to 30% too narrow, by our tests."], "caution": "Some of these results are doubtful; see the notes after them.", "structure": {"origin_choice": 2, "cell": {"a": 9.28}, "sites": [["Ca", "8a", 0.125, 0.125, 0.125], ["In", "16d", 0.5, 0.5, 0.5], ["O", "32e", 0.264, 0.264, 0.264]], "relaxed_in": "r²SCAN", "starting_structure": "a calculated one from the Materials Project"}, "values": {"host_band_gap_eV": 4.94, "stable_charges": [1, 0, -1], "further_charges_may_be_stable": true, "transition_levels": [{"charges": "+1/0", "above_valence_band_eV": 1.17, "below_conduction_band_eV": 3.77}, {"charges": "0/-1", "above_valence_band_eV": 2.16, "below_conduction_band_eV": 2.78}]}, "ground_state": {"method": "r²SCAN", "program": "our DFT code", "energy_above_hull_meV_per_atom": 16, "magnetic_order": "none"}, "notes_on_the_results": {"notes": ["Charges from +3 to −1 were calculated, in a supercell of 84 atoms whose images lie 11.4 Å apart. There, at one mean-value k-point, away from Γ, VASP relaxed 16 defect structures with PBEsol, and then, with r²SCAN, the best at each charge that the defect held. A relaxation stops, often at its first step in the second functional, once it is predicted to gain under 4 meV more in the first or 8 meV in the second, and that gain is counted. One that runs out of steps may have up to 50 meV left. The size correction (after Kumagai and Oba) uses a static permittivity of 9.3.", "VASP then ran DD-RSH-CAM on three of the defect's structures and on the perfect cell, with the atoms held. Those are the states that were stable in r²SCAN or might become so, and the hybrid hasn't tested any other charge. The valence-band top is the perfect cell's highest level, moved by r²SCAN's step from its k-point to the true top, and the gap of 4.9 eV is DD-RSH-CAM's by our DFT code. DD-RSH-CAM's share of exact exchange falls from 100% at short range to 27% at long range, which is the inverse of the crystal's electronic permittivity, and is half way between at 0.3 Å.", "As the Fermi level rises through the gap, the defect's charge goes from +1 to 0, then −1. (+1/0) lies 1.17 eV above the valence-band top and 3.77 eV below the conduction-band bottom. (0/−1) lies 2.16 eV above the valence-band top and 2.78 eV below the conduction-band bottom.", "Counting from the valence-band top, the study from r²SCAN's energies, in HSE06's gap of 3.6 eV, has (0/−1) at 1.13 eV. That puts (0/−1) 2.43 eV below HSE06's conduction-band bottom. That study's energy at a charge of 0 isn't plain r²SCAN's, whose self-interaction tends to spread a carrier. The trapped hole's energy is taken from its orbital, as calculated in the same structure without that carrier.", "At a charge of −1, it has 4 O at 2.16 to 2.19 Å, where Ca had 4 O at 2.23 Å. At a charge of 0, with one unpaired electron and 81% of the atoms' spin on one O, it has 3 O at 2.04 Å, where Ca had 4 O at 2.23 Å (of which 1 O is now 2.81 Å away), and lies 0.5 Å off the site. At a charge of +1, it has 4 O at 2.02 to 2.23 Å, where Ca had 4 O at 2.23 Å, and lies 0.3 Å off the site, and 2 O atoms have moved 1.0 Å off their sites, and two O have formed a bond of 1.54 Å.", "At a charge of +1, DD-RSH-CAM leaves a force of 1.2 eV/Å, net of any in the perfect cell, on an atom, so that state might gain up to some tenths of an eV by relaxing. With self-interaction taken out, the study in r²SCAN traps a hole 1.13 eV from the valence-band top, at a charge of 0. Methods can differ by half an eV or more on such a carrier, even on one structure.", "No starting structure put a second hole into the first one's distortion, so a state with two may lie lower than any here, which would deepen its level or add one.", "In the study in r²SCAN, the last hole at a charge of +1 is bound hardly more deeply, if at all, than one that traps itself in the perfect crystal, which gains 0.28 eV with its self-interaction avoided. So it may belong or pass to the host, and that charge may not be stable. In our tests on nine oxides of Zn, Cd or main-group metals, DD-RSH-CAM's gap was always wider than the measured one, by 0.7 eV on average. So this gap may be too wide, and levels may lie nearer one edge or both than is given.", "The remaining notes are on the crystal's structure and ground state.", "The crystal lies 16 meV per atom above another structure of this formula, one built by analogy with a form of SrIn₂O₄, in space group Pnma."]}, "run_times": {"this_property": ["Our DFT code, r²SCAN DFPT permittivity and Born charges with their ground state (14 atoms, 4×4×4 k-mesh, further k-points of its own for the field's response): 9 s on 16 vCPUs (AMD EPYC).", "Our DFT code, RPA@r²SCAN dielectric matrix at one q-point with its ground state (14 atoms, 4 k-points, 833 empty bands, 150 eV screening cutoff): 10 s on 16 vCPUs (AMD EPYC).", "Our DFT code, DD-RSH-CAM single point (14 atoms, 4×4×4 k-mesh): 13 s on 16 vCPUs (AMD EPYC).", "Our DFT code, DD-RSH-CAM's screened stand-in single point with band energies (14 atoms, 4×4×4 k-mesh, bands at 1 k-point): 18 s on 16 vCPUs (AMD EPYC).", "Our DFT code, r²SCAN single point (14 atoms, 4×4×4 k-mesh): 6 s on 4 vCPUs (Intel Xeon).", "Our DFT code, HSE06 single point with band energies (14 atoms, 4×4×4 k-mesh, bands at 1 k-point): 21 s on 16 vCPUs (Intel Xeon).", "Our DFT code, r²SCAN single point with band energies (14 atoms, 5×5×5 k-mesh, bands at 4 k-points): 4 s on 4 vCPUs (Intel Xeon 6975P-C).", "Our DFT code, r²SCAN DFPT Γ-point phonons, permittivity and Born charges with their ground state (14 atoms, 4×4×4 k-mesh, further k-points of its own for the field's response): 55 s on 4 vCPUs (Intel Xeon 6975P-C).", "pydefect, finite-size charge corrections, 22 runs: 2 to 4 s each on 4 vCPUs (AMD EPYC), summing to 69 s.", "Its runs, timed or not, include those on the perfect crystal, and the semilocal search for the defect's structures."]}}